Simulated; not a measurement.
{"formula": "C18H20Cu2I2N2O4S2", "space_group": "P-1", "property": "refractive index and optical absorption", "method": {"name": "r²SCAN+rVV10 by independent particles, moved to HSE06's gap, without excitons, local fields, phonons or spin–orbit coupling", "program": "dft", "known_error": "In our tests on 54 crystals with direct gaps over 1.2 eV, it missed the refractive index measured below the gap by 3% on average, while Abbe numbers were about a quarter too high, and absorption near the edge was often only half the measured."}, "notes": ["The onsets share the error of HSE06's gap. In our tests on 80 compounds of Cu or Ag, HSE06 missed the measured gap by 0.35 eV on average, and was usually too narrow.", "Coordinates of k are in the reciprocal axes of the conventional cell.", "The remaining notes are on the crystal's structure and ground state.", "r²SCAN binds monovalent Cu in halides too weakly against divalent Cu and the metal, by 0.3 to 0.5 eV for each Cu atom in our tests against measurement. So it makes the real CuCl, CuBr and CuI unstable, and halides with less Cu too stable.", "r²SCAN+rVV10 puts Cu's and Ag's filled d levels too high, so such a compound's gap is typically 0.6 to 1.1 eV too narrow, and can close."], "caution": "Some of these results are doubtful; see the notes after them.", "values": {"refractive_index_at_long_wavelengths": 1.94, "electronic_permittivity": 3.74, "refractive_index_at_589_nm": 1.93, "refractive_index_at_589_nm_by_polarisation": {"at 41° from c": 1.75, "at 48° from b": 2.0, "at 53° from c": 2.01}, "birefringence_at_long_wavelengths": 0.207, "birefringence_at_589_nm": 0.259, "abbe_number": null, "onset_of_direct_absorption_at_1_per_μm_eV": 1.34, "onset_above_band_gap_eV": 0.1, "onset_of_direct_absorption_at_10_per_μm_eV": 4.15, "direct_absorption_at_589_nm_per_μm": 0.86, "efficiency_of_an_ideal_solar_cell_0.5_μm_thick_by_direct_absorption_percent": 23.3}, "structure": {"cell": {"a": 4.367, "b": 10.336, "c": 12.104, "alpha": 98.96, "beta": 92.94, "gamma": 95.49}, "sites": [["N", "2i", 0.0516, 0.3245, 0.0971], ["H", "2i", 0.1586, 0.5042, 0.8637], ["H", "2i", 0.0889, 0.4622, 0.317], ["H", "2i", 0.103, 0.7005, 0.2973], ["H", "2i", 0.1449, 0.7227, 0.5289], ["H", "2i", 0.2064, 0.5128, 0.0796], ["H", "2i", 0.2583, 0.5582, 0.5109], ["H", "2i", 0.3972, 0.0413, 0.8607], ["H", "2i", 0.4325, 0.6878, 0.2197], ["H", "2i", 0.4475, 0.4528, 0.2572], ["H", "2i", 0.4872, 0.6899, 0.5991], ["Cu", "2i", 0.3467, 0.0788, 0.5636], ["C", "2i", 0.092, 0.8989, 0.9279], ["C", "2i", 0.0738, 0.4648, 0.1387], ["C", "2i", 0.127, 0.124, 0.9956], ["C", "2i", 0.1458, 0.7695, 0.8636], ["C", "2i", 0.2268, 0.0239, 0.9204], ["C", "2i", 0.2234, 0.2677, 0.0127], ["C", "2i", 0.2351, 0.5005, 0.2561], ["C", "2i", 0.3089, 0.649, 0.2858], ["C", "2i", 0.3377, 0.663, 0.5225], ["O", "2i", 0.328, 0.7455, 0.7929], ["O", "2i", 0.4151, 0.3266, 0.9644], ["S", "2i", 0.4304, 0.3009, 0.5903], ["I", "2i", 0.1669, 0.0104, 0.3474]], "relaxed_in": "r²SCAN+rVV10", "starting_structure": "a measured one from the Crystallography Open Database"}, "ground_state": {"method": "r²SCAN+rVV10", "program": "dft", "energy_above_hull_meV_per_atom": 184, "magnetic_order": "none"}, "notes_on_the_results": {"notes": ["Every transition is moved up by 0.96 eV, which makes the least direct gap 1.25 eV, as in HSE06. That is also its band gap.", "The transition across r²SCAN+rVV10's least direct gap, at the zone-boundary point k = (0, 0.5, −0.5), is forbidden or nearly so: its Kane energy 2|p|²/m is under 0.01 eV. No transition at that point up to 3.0 eV higher has a mean Kane energy of 1 eV.", "Some polarisation reaches 1 per μm at 1.25 eV, and each has done so by 2.67 eV. But they don't all reach it at once until 3.21 eV.", "Up to 8 eV, the mean ε₂, smoothed, has peaks of 0.63 at 1.6 eV, 0.47 at 3.1 eV, 4.8 at 5.0 eV and 2.8 at 6.0 eV.", "Light of 589 nm lies above the direct gap, so the index there is the real part of a complex one, which we haven't tested and which can change fast with the wavelength. The mean index rises by 0.1199 from 656 to 486 nm, for an Abbe number of 7.7, which doesn't count, since the crystal absorbs at or near those wavelengths.", "Sunlight (AM1.5G) offers 37.8 mA/cm² above the band gap of 1.25 eV, of which a film 500 nm thick on a mirror, with no reflection at its front, absorbs 26.8. With only the radiative loss of a perfect absorber with that gap, a film's efficiency would be 23.3%. That is as uncertain as the absorption near the edge.", "The shift exceeds the gap that it corrects, so the strength of the absorption near the edge is uncertain. Local fields would lower the index and the absorption most for light polarised perpendicular to its layers. In our tests on four layered semiconductors, that index less the one within the layers was 0.2 to 0.6 too high, so a large birefringence may be half the real one, and a small one many times too small or of the wrong sign. If p, d or f levels of I form a band edge, spin–orbit coupling mixes them, which can brighten a weak or forbidden transition, though not one that parity forbids, and can shrink the spread between polarisations.", "Spin–orbit coupling, which is left out, narrows the least direct gap by 0.10 eV, and may move the onsets by as much."]}, "run_times": {"this_property": ["HSE06 single point with band energies (50 atoms, 24 k-points, bands at 4 k-points): 51 s on 32 vCPUs (AMD EPYC).", "r²SCAN+rVV10 single point with independent-particle optics, 2 runs (50 atoms, 72 k-points): 56 s (1 k-point for the optics, 56 empty bands) and 22 min (126 empty bands) on 16 vCPUs (AMD EPYC).", "Together these used 6.6 vCPU-hours."]}}